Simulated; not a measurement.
{"formula": "InGaTiF6", "space_group": "C2", "property": "phonon spectrum", "method": {"name": "harmonic phonons by finite displacements in r²SCAN+U+rVV10", "program": "Our DFT code for the forces and phonopy 4.13 for the interpolation, with our own scripts for the force constants and sums", "known_error": "In our tests of r²SCAN, 11 of 136 crystals with a measured structure had an imaginary mode, and in 7 crystals whose lowest mode was at 20i to 73i cm⁻¹, VASP's lay within 9 cm⁻¹ of it."}, "notes": ["The force constants are from frozen waves at 6 distinct wavevectors, on a superlattice that is at least 9 Å across.", "The LO–TO splitting is from Born charges and ε∞ found by perturbation theory in our DFT code with r²SCAN+U.", "The optical frequencies at Γ are without the shift of the longitudinal modes.", "The zone's boundary is listed only where a wave doubles the cell.", "The dispersion's lines are in the reciprocal axes of the conventional cell, and run from Γ up to the wave that doubles the primitive cell. A point with * is interpolated, which is least sure for the lowest branches, and can make a real mode imaginary. At ζ = 0 the longitudinal modes have their shift for that direction. On a superlattice under 10 Å across, a low mode with * can be off by half or more, as one was in our test of HfVGe.", "A negative frequency is an imaginary one.", "Wavevectors q are in the reciprocal axes of the conventional cell. After ≡ comes the shortest equivalent one.", "The remaining notes are on the crystal's structure and ground state.", "In our tests on five chlorides and bromides, the gap in r²SCAN with a U was up to 1.5 eV too narrow. We have tested no fluoride, whose gap may be several eV too narrow."], "caution": "Some of these results are doubtful; see the notes after them.", "values": {"has_imaginary_modes": true, "most_imaginary_frequency_cm-1": -37, "most_imaginary_at": "Γ", "highest_frequency_cm-1": 682, "optical_frequencies_at_gamma_cm-1": [-37, 31, 46, 49, 52, 82, 89, 130, 132, 161, 183, 240, 245, 255, 269, 283, 284, 310, 434, 458, 484, 526, 567, 596], "highest_longitudinal_frequency_at_gamma_cm-1": 682, "frequencies_at_zone_boundary_cm-1": {"q = (1, 0, 0) ≡ (0, 1, 0)": [-32, -15, -5, 34, 45, 47, 62, 69, 85, 103, 136, 139, 180, 200, 238, 245, 255, 271, 282, 287, 317, 433, 458, 484, 526, 595, 682], "q = (0, 0, 1/2)": [-32, 6, 33, 43, 50, 71, 72, 87, 111, 113, 115, 141, 153, 182, 210, 263, 267, 278, 280, 291, 303, 425, 464, 525, 537, 589, 592], "q = (1/2, 1/2, 0)": [-22, -13, 21, 38, 61, 77, 84, 91, 105, 108, 122, 159, 169, 173, 212, 251, 258, 281, 284, 292, 310, 424, 462, 518, 550, 591, 603], "q = (1/2, 1/2, 1/2)": [-19, 28, 34, 41, 54, 73, 79, 85, 98, 100, 117, 129, 149, 161, 216, 248, 262, 265, 291, 300, 317, 442, 478, 496, 545, 567, 592], "q = (1, 0, 1/2) ≡ (0, 1, 1/2)": [-18, 18, 36, 48, 49, 63, 70, 94, 111, 119, 131, 152, 159, 167, 210, 251, 264, 276, 278, 294, 308, 420, 463, 525, 557, 590, 596]}, "dispersion_cm-1": {"(ζ, 0, 0)": {"ζ = 0": [-34, 0, 0, 0, 40, 49, 52, 78, 82, 89, 132, 161, 179, 194, 240, 248, 267, 269, 283, 285, 310, 435, 458, 502, 567, 596, 619], "ζ = 1/2*": [-22, 11, 16, 38, 61, 76, 83, 91, 106, 108, 121, 157, 167, 175, 213, 252, 260, 278, 283, 292, 311, 424, 462, 518, 552, 590, 603], "ζ = 1": [-32, -15, -5, 34, 45, 47, 62, 69, 85, 103, 136, 139, 180, 200, 238, 245, 255, 271, 282, 287, 317, 433, 458, 484, 526, 595, 682]}, "(0, ζ, 0)": {"ζ = 0": [-37, 0, 0, 0, 31, 46, 52, 67, 82, 101, 130, 148, 183, 194, 244, 245, 255, 269, 284, 291, 316, 434, 458, 484, 526, 594, 682], "ζ = 5/12*": [-37, -21, 15, 27, 33, 44, 58, 68, 83, 101, 132, 145, 182, 196, 242, 245, 255, 270, 284, 290, 316, 433, 458, 484, 526, 595, 682], "ζ = 1/2*": [-37, -21, 15, 32, 33, 44, 59, 68, 84, 102, 133, 144, 181, 197, 241, 245, 255, 270, 283, 289, 316, 433, 458, 484, 526, 595, 682], "ζ = 1": [-32, -15, -5, 34, 45, 47, 62, 69, 85, 103, 136, 139, 180, 200, 238, 245, 255, 271, 282, 287, 317, 433, 458, 484, 526, 595, 682]}, "(0, 0, ζ)": {"ζ = 0": [-35, 0, 0, 0, 43, 49, 52, 66, 85, 89, 132, 161, 161, 183, 240, 254, 263, 269, 283, 287, 310, 439, 458, 510, 567, 579, 596], "ζ = 1/4*": [-34, -20, 32, 34, 49, 60, 74, 78, 92, 94, 123, 150, 167, 175, 225, 259, 269, 273, 277, 293, 305, 434, 456, 519, 554, 586, 592], "ζ = 1/2": [-32, 6, 33, 43, 50, 71, 72, 87, 111, 113, 115, 141, 153, 182, 210, 263, 267, 278, 280, 291, 303, 425, 464, 525, 537, 589, 592]}}, "density_of_states": {"bin_width_cm-1": 40, "percent_of_modes": [7, 14, 12, 8, 6, 4, 12, 11, 0, 0, 3, 5, 2, 5, 7, 1, 0, 0], "percent_imaginary": 5.4}, "mean_frequency_cm-1": null, "zero_point_energy_meV_per_atom": null, "vibrational_entropy_J_per_K_mol_atoms": null, "isochoric_heat_capacity_J_per_K_mol_atoms": null}, "structure": {"cell": {"a": 4.959, "b": 13.624, "c": 4.683, "beta": 96.99}, "sites": [["In", "2a", 0, 0, 0], ["Ga", "2b", 0, 0.6598, 0.5], ["Ti", "2a", 0, 0.2865, 0], ["F", "4c", 0.1551, 0.3837, 0.7955], ["F", "4c", 0.1518, 0.1874, 0.7899], ["F", "4c", 0.1823, 0.7802, 0.7309]], "relaxed_in": "r²SCAN+U+rVV10 (U = 1.4 eV on Ti)", "starting_structure": "a calculated one from the Alexandria database"}, "ground_state": {"method": "r²SCAN+U+rVV10", "program": "our DFT code", "energy_above_hull_meV_per_atom": 172, "magnetic_order": "none"}, "notes_on_the_results": {"notes": ["There are imaginary modes at 6 of the 6 wavevectors that were calculated. The lowest calculated mode is 37i cm⁻¹ at Γ. It has 44% of its kinetic energy on In, 32% on F and 20% on Ga. F moves furthest. So the crystal would distort at 0 K, unless zero-point motion prevents it. Heat can make such a structure stable, which harmonic phonons can't show.", "The sums over the modes don't count as values, since they need every mode to be real. With every imaginary mode, which is 5.4% of all, taken as a real one of the same size, the sums over the zone give a mean frequency of 231 cm⁻¹, a zero-point energy of 43.0 meV per atom, and at 298 K an entropy of 34.4 and a heat capacity of 21.6 J/(K·mol of atoms). The lowest gap in the spectrum runs from 200 to 206 cm⁻¹.", "The remaining notes are on the crystal's structure and ground state.", "The crystal's relaxation moved far from the starting structure."]}, "run_times": {"this_property": ["Our DFT code, r²SCAN+U+rVV10 single point (9 atoms, 192 k-points): 21 s on 4 vCPUs (AMD EPYC).", "Our DFT code, r²SCAN+U+rVV10 single point, 130 runs: from 7 s (9 atoms, 192 k-points) to 22 s (18 atoms, 96 k-points) on 16 vCPUs (AMD EPYC), summing to 29 min.", "Our DFT code, r²SCAN+U DFPT permittivity and Born charges with their ground state (9 atoms, 108 k-points, further k-points of its own for the field's response): 28 s on 16 vCPUs (AMD EPYC).", "phonopy, phonon spectrum and thermal properties from given force constants (9 atoms): 4 s on 4 vCPUs (AMD EPYC).", "phonopy, phonon density of states from given force constants (9 atoms): 3 s on 4 vCPUs (AMD EPYC).", "phonopy, phonon dispersion from given force constants (9 atoms): 2 s on 4 vCPUs (AMD EPYC).", "Together these used 7.9 vCPU-hours."]}}